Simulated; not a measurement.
{"title": "an adsorbed RuO₂ taking Cl from the terrace, and leaving as RuO₂Cl, on Ru(0001) with 6 Cl on the cell's terrace", "sort": "a metal adatom's uptake of a ligand, and its desorption", "process": "chemical etching, by neutral molecules or atoms in a vacuum, with no ions, light or solvent", "equation": "*RuO₂ + *Cl → RuO₂Cl(g)", "notation": "A star marks an atom or group that is bound to the metal, and (g) one molecule in the gas. The adatom is written with every ligand that touches it, whether or not that also touches the terrace.", "surface": "Ru(0001), with one Ru adatom as *RuO₂, and 6 further Cl on the terrace in each cell (6.0 per nm²). A learned potential relaxed 240 arrangements, and DFT 3 of the lowest that have just those ligands on the adatom, a further Cl near it and a whole terrace. The lowest that kept those ligands and the terrace in DFT began the search for paths. But the energies count from a form that r²SCAN+rVV10 puts about 0.09 eV lower. It came from a later check, which compared the minima that DFT had already met with any new ones that a learned potential proposed and DFT relaxed, with the further Cl at any distance. Another may be lower still.", "series": [{"series": "A metal's adatom takes a ligand from the terrace and desorbs (the element that it takes: Cl; the atoms of that element that it already has: 0; its other ligands, which are O atoms: 2; the atoms of that element on the cell's terrace: 6)", "what_changes": "the metal and its face", "here": "Ru on Ru(0001)"}, {"series": "A metal's adatom takes a ligand from the terrace and desorbs (the metal and its face: Ru on Ru(0001); the element that it takes: Cl; its other ligands, which are O atoms: 2; the atoms of that element on the cell's terrace: 6)", "what_changes": "the atoms of that element that it already has", "here": 0}, {"series": "A metal's adatom takes a ligand from the terrace and desorbs (the metal and its face: Ru on Ru(0001); the element that it takes: Cl; the atoms of that element that it already has: 0; the atoms of that element on the cell's terrace: 6)", "what_changes": "its other ligands, which are O atoms", "here": 2}, {"series": "A metal's adatom takes a ligand from the terrace and desorbs (the metal and its face: Ru on Ru(0001); the element that it takes: Cl; the atoms of that element that it already has: 0; its other ligands, which are O atoms: 2)", "what_changes": "the atoms of that element on the cell's terrace", "here": 6}], "method": {"slab": "The slab was cut from the bulk crystal, with 4 atomic layers. The lowest 2 are held at the bulk's places. For this record DFT relaxed all but the 32 held atoms of the slab's 73 (Ru₆₅O₂Cl₆), in a periodic cell of 10.79 by 10.79 Å at 120° (1.01 nm²) that is 22.5 Å high.", "dft": "Plane-wave PAW DFT, with a cutoff of 540 eV (around which the plane waves fade out), a 3×3 mesh of k-points shifted from Γ by 0.5 and 0.5 of a step, Gaussian smearing of 0.2 eV and a dipole correction. Each gas is one molecule in a box, at the same cutoff. Structures were converged on r²SCAN+rVV10's own forces, to 0.03 eV/Å unless a doubt says otherwise, by our optimiser, in which a learned potential only chooses the next point. Each energy is then a single point with a search for lower electronic states, magnetic ones included. The values in rev-vdW-DF2 and RPBE are such single points on r²SCAN+rVV10's structures, and not those methods' own minima or saddles. RPBE has no dispersion term, so can put a state that dispersion binds, as it does a large adsorbed molecule, far too high.", "search": "Paths were searched with the potential PET-MAD (PET-MAD-S 1.6, learned from r²SCAN without spin), with D3(BJ) added. From 8 choices of reacting atoms it relaxed 500 poses with the bonds half made, tried to climb from 77 of them to saddles, and drove the bonds from 40 other starts, and found 70 paths, repeats included. The choices were of these sorts: with Cl pulled along the terrace; with Cl pulled off the terrace. 4 of the lowest paths were then tried in DFT. The record gives the lowest, preferring those without side reactions. A lower path, or another reaction altogether, may exist. Beside those counts, a second search from 77 new starts, with another learned potential, offered DFT three further paths.", "zero_point_terms": "They are harmonic, from the vibrations of 9 atoms at and around the reacting bonds, with all the others held.", "warnings": "The optimiser's points go through the program's interface for dynamics, which can warn of a trajectory's energy whenever the search jumps to an unrelated structure. A real change of electronic state at a given structure shows against its single point, and is then listed as a doubt."}, "known_errors": ["This sort of step hasn't been checked against measurements. In a related check of 14 measured bonds of H, O, Cl and I atoms to metals, r²SCAN+rVV10 overbound by a mean 12% (28% in the four with a halogen), where RPBE erred by 5%.", "In 25 such steps whose site and path were searched again, from other seeds and harder, the barrier moved by a mean 0.09 eV (16%). It fell by 0.1 to 0.2 eV in four, and rose by 0.1 to 0.5 eV in six. ", "Energies are electronic ones, extrapolated to no smearing, with no zero-point, thermal or entropy terms and no spin–orbit coupling. They hold for this slab and coverage, and the slab's size wasn't varied for this case.", "The adatom stands for one that a step edge, an ion or earlier etching has supplied, and the cost of making it isn't included. Real metals often etch through a thicker reacted layer, or as dimers and trimers, which weren't calculated."], "doubts": ["The leaving molecule has an open shell, for which semilocal DFT without spin–orbit coupling is less sure. That bears only on the energies to the gas."], "reacting_bonds": {"mechanism_searched": "The adatom binds one more Cl, which may also stay bound to the terrace. The path ends at the adsorbed RuO₂Cl, if that has a minimum, and the desorption is then given only as an energy.", "bonds_to_form": ["Ru65–Cl70"], "bonds_free_to_break_or_stay": ["Ru53–Cl70", "Ru57–Cl70", "Ru56–Cl70"]}, "outcome": "No saddle was found. The path rose to a shallow minimum 0.48 eV above its start. So as far as it was followed, the step needs only the rise to the products apart. The rest of the way to the gas wasn't calculated. At the path's end the new ligand is on 1 terrace atom.", "values": [{"quantity": "rise with no saddle", "definition": "The energy of the products apart less that of the surface before the step. r²SCAN+rVV10 found no saddle on the way. The other methods didn't test for one.", "eV": {"r²SCAN+rVV10": 4.24, "rev-vdW-DF2": 3.92, "RPBE": 2.25}, "agreement": "The slab's 2 methods with dispersion span 0.32 eV, or 8% of r²SCAN+rVV10's value.", "zero_point_term_to_add_eV": {"r²SCAN+rVV10": -0.03}}, {"quantity": "reaction energy", "definition": "The energy of the products apart less that of the surface before the step. It's negative where the step releases energy. The surface after is the lowest of 3 relaxed forms.", "eV": {"r²SCAN+rVV10": 4.24, "rev-vdW-DF2": 3.92, "RPBE": 2.25}, "agreement": "The slab's 2 methods with dispersion agree on the sign, and span 0.32 eV, or 8% of r²SCAN+rVV10's value. RPBE, without dispersion, has the same sign as r²SCAN+rVV10.", "zero_point_term_to_add_eV": {"r²SCAN+rVV10": -0.03}}, {"quantity": "reaction energy before anything leaves", "definition": "The energy of the path's end less that of the surface before the step. The path's end may not be the adsorbed product's lowest form.", "eV": {"r²SCAN+rVV10": 0.53, "rev-vdW-DF2": 0.48, "RPBE": 0.44}, "agreement": "The slab's 2 methods with dispersion agree on the sign, and span 0.05 eV, or 9% of r²SCAN+rVV10's value. RPBE, without dispersion, has the same sign as r²SCAN+rVV10.", "zero_point_term_to_add_eV": {"r²SCAN+rVV10": 0.0}}, {"quantity": "desorption energy of what leaves", "definition": "The energy of the products apart less that of the path's end. It includes the surface's relaxation afterwards, and no barrier to it was searched for. The path's end may not be the adsorbed product's lowest form.", "eV": {"r²SCAN+rVV10": 3.71, "rev-vdW-DF2": 3.44, "RPBE": 1.81}, "agreement": "The slab's 2 methods with dispersion agree on the sign, and span 0.27 eV, or 7% of r²SCAN+rVV10's value. RPBE, without dispersion, has the same sign as r²SCAN+rVV10.", "zero_point_term_to_add_eV": {"r²SCAN+rVV10": -0.03}}, {"quantity": "reaction energy to the lowest adsorbed product found", "definition": "The energy of the lowest adsorbed product of a separate search, to which no path was calculated, less that of the surface before the step. In it the adatom is on 3 terrace atoms, and has O at 1.81 Å (on 1 terrace atom), O at 1.92 Å (on 2 terrace atoms) and Cl at 2.24 Å (clear of the terrace).", "eV": {"r²SCAN+rVV10": 0.0, "rev-vdW-DF2": 0.06, "RPBE": 0.03}, "agreement": "The slab's 2 methods with dispersion span 0.06 eV."}, {"quantity": "desorption energy from the lowest adsorbed product found", "definition": "The energy of the products apart less that of this adsorbed product. No barrier to it was searched for.", "eV": {"r²SCAN+rVV10": 4.24, "rev-vdW-DF2": 3.87, "RPBE": 2.22}, "agreement": "The slab's 2 methods with dispersion agree on the sign, and span 0.37 eV, or 9% of r²SCAN+rVV10's value. RPBE, without dispersion, has the same sign as r²SCAN+rVV10."}], "notes": ["In the surface after the step the other adsorbed Cl atoms are in the lowest arrangement that was relaxed for this record, so the energies to the gas include their rearranging."], "states": {"about": "All of these are r²SCAN+rVV10's, unless a key names another method. An atom's number is its place in the cell, and a bonded neighbour is any atom within about 1.3 times the sum of the covalent radii, which at a saddle can be a mere contact. Energies count from the surface before the step, with any arriving gas far away. Atoms' moments are Hirshfeld's. Where a molecule has no bound empty level, its LUMO is a state of its box. A d band's centre is taken from 10 eV below the Fermi level to 5 eV above. The dipole is the whole cell's, and is positive where its positive end is on top.", "in_order": [{"state": "the surface before the step", "is": "a minimum", "energy_eV": 0.0, "lengths_Å": {"Ru65–Cl70": 4.1, "Ru53–Cl70": 2.45, "Ru57–Cl70": 2.81, "Ru56–Cl70": 2.43}, "bonded_neighbours_Å": {"Ru53": "Cl70 2.45, 9 Ru at 2.54 to 2.74", "Ru56": "Cl70 2.43, 9 Ru at 2.55 to 2.74", "Ru57": "Cl72 2.55, Cl70 2.81, 9 Ru at 2.56 to 2.74", "Ru65": "O66 1.67, O67 1.80, Ru58 2.41, Ru59 2.59, Ru54 2.82", "Cl70": "Ru56 2.43, Ru53 2.45, Ru57 2.81"}, "bader_charges_e": {"Ru53": 0.16, "Ru56": 0.15, "Ru57": 0.18, "Ru65": 1.1, "Cl70": -0.47}, "work_function_eV": 5.62, "d_band_centres_from_the_fermi_level_eV": {"Ru53": -1.8, "Ru56": -1.83, "Ru57": -1.84, "Ru65": -2.05}, "dipole_e_Å": -0.29}, {"state": "the path's start", "is": "a minimum", "energy_eV": 0.05, "lengths_Å": {"Ru65–Cl70": 4.3, "Ru53–Cl70": 2.38, "Ru57–Cl70": 4.41, "Ru56–Cl70": 3.68}, "other_bonds_since_the_reactants": "Ru49–Cl70, Ru52–Cl70, Ru56–Cl68 and Ru58–Cl72 formed, and Ru49–Cl73, Ru59–Cl68 and Ru61–Cl72 parted"}, {"state": "the path's end", "is": "a minimum", "energy_eV": 0.53, "lengths_Å": {"Ru65–Cl70": 2.48, "Ru53–Cl70": 2.4, "Ru57–Cl70": 3.44, "Ru56–Cl70": 3.78}, "bonded_neighbours_Å": {"Ru53": "Cl70 2.40, 9 Ru at 2.59 to 2.74", "Ru56": "Cl68 2.46, 9 Ru at 2.55 to 2.76", "Ru57": "Cl72 2.48, 9 Ru at 2.55 to 2.71", "Ru65": "O66 1.66, O67 1.86, Cl70 2.48, Ru58 2.50, Ru59 2.80, Ru54 2.83", "Cl70": "Ru53 2.40, Ru65 2.48"}, "bader_charges_e": {"Ru53": 0.15, "Ru56": 0.14, "Ru57": 0.17, "Ru65": 1.18, "Cl70": -0.45}, "work_function_eV": 5.59, "dipole_e_Å": -0.27, "other_bonds_since_the_reactants": "Ru56–Cl68 formed, and Ru59–Cl68 parted"}, {"state": "the surface after the step", "is": "a minimum", "bonded_neighbours_Å": {"Ru53": "9 Ru at 2.54 to 2.72", "Ru56": "Cl69 2.49, 9 Ru at 2.56 to 2.76", "Ru57": "9 Ru at 2.54 to 2.72"}, "bader_charges_e": {"Ru53": -0.01, "Ru56": 0.1, "Ru57": -0.01}, "work_function_eV": 5.11, "dipole_e_Å": 0.0}, {"state": "the leaving gas", "is": "a molecule of RuO₂Cl", "lengths_Å": {"Ru65–Cl70": 2.19}, "bonded_neighbours_Å": {"Ru65": "O67 1.66, O66 1.66, Cl70 2.19", "Cl70": "Ru65 2.19"}, "bader_charges_e": {"Ru65": 1.65, "Cl70": -0.39}, "moments_muB": {"molecule": 1.0, "Ru65": 0.69, "Cl70": 0.18}, "homo_lumo_gap_eV": {"r²SCAN+rVV10": 1.36}}]}, "structures": {"about": "Positions in Å of the reacting groups and the atoms that hold them, with the vacuum along +z. The minima and saddles are r²SCAN+rVV10's. The slab is periodic in its plane, so two bonded atoms may be printed a cell apart.", "the path's start": "Ru49 1.38 0.80 12.29; Ru52 2.71 -1.54 12.35; Ru53 4.04 0.77 12.28; Ru54 2.69 3.11 12.33; Ru56 5.44 -1.53 12.30; Ru57 6.75 0.81 12.27; Ru58 5.45 3.10 12.38; Ru59 4.04 5.52 12.30; Ru65 4.27 4.26 14.37; O66 5.23 4.95 15.54; O67 2.79 3.24 14.32; Cl70 2.87 0.20 14.27", "the path's end": "Ru49 1.34 0.76 12.29; Ru52 2.70 -1.58 12.30; Ru53 4.05 0.80 12.33; Ru54 2.66 3.14 12.35; Ru56 5.43 -1.53 12.29; Ru57 6.77 0.81 12.28; Ru58 5.42 3.13 12.26; Ru59 4.07 5.42 12.34; Ru65 4.43 3.66 14.49; O66 5.33 4.54 15.58; O67 2.60 3.44 14.24; Cl70 4.33 1.19 14.68"}, "run_times": ["search for an adatom's site with the learned potential PET-MAD and D3(BJ), 2 runs (73 atoms): 448 to 503 s each on 16 vCPUs (Intel Xeon).", "r²SCAN+rVV10 relaxation, with the learned potential PET-MAD choosing the steps, 11 runs (69 to 73 atoms): 148 to 535 s each on 16 vCPUs (AMD EPYC, AMD EPYC 9755, Intel Xeon).", "r²SCAN+rVV10 single point, with a search for lower electronic states, 13 runs (69 to 73 atoms): 511 to 1,924 s each on 16 vCPUs (AMD EPYC, AMD EPYC 9755, Intel Xeon, Intel Xeon 6975P-C).", "r²SCAN+rVV10 relaxations of a molecule in the DFT code, from several shapes and spins (4 atoms): 1,563 s on 8 vCPUs (Intel Xeon).", "starts for a second search with the learned potential PET-MAD and D3(BJ), 2 runs (73 atoms): 214 to 244 s each on 8 vCPUs (AMD EPYC).", "searches for saddles and their ends with a learned potential, and not DFT, 2 runs (73 atoms): 28 to 37 s each on one shared H100.", "single points on a second search's paths with the learned potential PET-MAD and D3(BJ), 2 runs (73 atoms): 76 to 78 s each on 4 vCPUs (AMD EPYC, Intel Xeon).", "search for the step's paths with the learned potential PET-MAD and D3(BJ), 2 runs (73 atoms): 1,269 to 1,893 s each on 16 vCPUs (AMD EPYC, Intel Xeon).", "r²SCAN+rVV10 search for saddles and their ends in the DFT code, with the learned potential PET-MAD choosing the steps (73 atoms): 4,041 s on 16 vCPUs (AMD EPYC).", "relaxations with the learned potential PET-MAD and D3(BJ) (69 atoms): 463 s on 8 vCPUs (AMD EPYC).", "r²SCAN+rVV10 relaxation of a molecule in the DFT code, with the learned potential PET-MAD choosing the steps, 2 runs (4 atoms): 75 to 149 s each on 8 vCPUs (AMD EPYC, Intel Xeon).", "r²SCAN+rVV10 single point of a molecule in the DFT code, with a search for lower electronic states, 2 runs (4 atoms): 43 to 92 s each on 8 vCPUs (AMD EPYC, Intel Xeon).", "rev-vdW-DF2 single point of a molecule in the DFT code, with a search for lower electronic states (4 atoms): 59 s on 8 vCPUs (AMD EPYC 9755).", "RPBE single point of a molecule in the DFT code, with a search for lower electronic states (4 atoms): 32 s on 8 vCPUs (AMD EPYC 9755).", "rev-vdW-DF2 single point, with a search for lower electronic states, 2 runs (73 atoms): 293 to 560 s each on 16 vCPUs (AMD EPYC, AMD EPYC 9755).", "RPBE single point, with a search for lower electronic states, 2 runs (73 atoms): 250 to 534 s each on 16 vCPUs (AMD EPYC, AMD EPYC 9755).", "rev-vdW-DF2 single points on 2 structures in the DFT code, with a search for lower electronic states (73 atoms): 878 s on 16 vCPUs (AMD EPYC 9755).", "RPBE single points on 2 structures in the DFT code, with a search for lower electronic states (73 atoms): 1,236 s on 16 vCPUs (AMD EPYC 9755).", "r²SCAN+rVV10 force constants by finite differences in the DFT code, 3 runs (69 to 73 atoms): 814 to 3,240 s each on 16 vCPUs (AMD EPYC, AMD EPYC 9755, Intel Xeon).", "r²SCAN+rVV10 force constants by finite differences in the DFT code (4 atoms): 380 s on 8 vCPUs (AMD EPYC 9755)."]}